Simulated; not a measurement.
{"formula": "Ir2NbGa", "space_group": "P4/mmm", "property": "Bader charges", "method": {"name": "r²SCAN, with Bader's analysis of the density", "program": "our DFT code", "known_error": "In our tests on over 100 crystals, our DFT code's and VASP's mean charges of an element differed by 0.01 e in the median, and by about 0.3 e at most, in perchlorates, where our DFT code's match a calculation with all the electrons."}, "notes": ["A Bader charge is not an oxidation state: in a salt it's usually smaller, and in an alloy it also counts how the atoms share the space.", "Our own script averages the atoms' charges, and gives any maximum of the density on a bond between two like atoms of a non-metal or metalloid to those atoms.", "Electrons between the atoms, as in an electride, count as an atom's unless the density has a maximum there.", "The values leave out spin–orbit coupling."], "structure": {"cell": {"a": 2.896, "c": 7.062}, "sites": [["Ir", "2g", 0, 0, 0.2706], ["Nb", "1c", 0.5, 0.5, 0], ["Ga", "1d", 0.5, 0.5, 0.5]], "relaxed_in": "r²SCAN", "starting_structure": "a calculated one from the Alexandria database"}, "values": {"mean_charges_e": {"Ir": -1.07, "Nb": 1.33, "Ga": 0.8}, "mean_basin_volumes_Å3": {"Ir": 18.4, "Nb": 12.5, "Ga": 9.8}}, "ground_state": {"method": "r²SCAN", "program": "our DFT code", "energy_above_hull_meV_per_atom": 23, "magnetic_order": "none"}, "run_times": {"this_property": ["Our DFT code, r²SCAN single point with Bader charges (4 atoms, 3,468 k-points): 32 s on 4 vCPUs (Intel Xeon)."]}}